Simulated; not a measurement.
{"formula": "Ti5Pd4Pt", "space_group": "P4/mmm", "property": "Bader charges", "method": {"name": "r²SCAN, with Bader's analysis of the density", "program": "our DFT code", "known_error": "In our tests on over 100 crystals, our DFT code's and VASP's mean charges of an element differed by 0.01 e in the median, and by about 0.3 e at most, in perchlorates, where our DFT code's match a calculation with all the electrons."}, "notes": ["Sites are numbered by element in the order of the structure's list, and are given only where an element's atoms differ by 0.05 e or more.", "A Bader charge is not an oxidation state: in a salt it's usually smaller, and in an alloy it also counts how the atoms share the space.", "Our own script averages the atoms' charges, and gives any maximum of the density on a bond between two like atoms of a non-metal or metalloid to those atoms.", "Electrons between the atoms, as in an electride, count as an atom's unless the density has a maximum there.", "The values leave out spin–orbit coupling.", "The remaining notes are on the crystal's structure and ground state.", "r²SCAN can give a metal moments that are too large, or that the real one lacks, and can choose the wrong order."], "caution": "The crystal's structure or ground state is in some doubt; see the notes after the results.", "values": {"mean_charges_e": {"Ti": 1.29, "Pd": -1.25, "Pt": -1.45}, "charges_of_unlike_sites_e": {"Ti1": 1.26, "Ti2": 1.26, "Ti3": 1.34}, "mean_basin_volumes_Å3": {"Ti": 10.6, "Pd": 20.0, "Pt": 21.1}}, "structure": {"cell": {"a": 2.828, "c": 19.285}, "sites": [["Ti", "1a", 0, 0, 0], ["Ti", "2g", 0, 0, 0.1998], ["Ti", "2g", 0, 0, 0.4006], ["Pd", "2h", 0.5, 0.5, 0.1002], ["Pd", "2h", 0.5, 0.5, 0.2995], ["Pt", "1d", 0.5, 0.5, 0.5]], "relaxed_in": "r²SCAN", "starting_structure": "a calculated one from the Alexandria database"}, "ground_state": {"method": "r²SCAN", "program": "our DFT code", "energy_above_hull_meV_per_atom": 32, "magnetic_order": "antiferromagnetic", "kind_of_order_is_decided_in_this_method": false}, "notes_on_the_results": {"notes": ["The remaining notes are on the crystal's structure and ground state.", "The magnetic order is undecided, since the lowest states are too close to rank with confidence."]}, "run_times": {"this_property": ["Our DFT code, r²SCAN single point with Bader charges (20 atoms, 288 k-points, spin-polarised): 50 s on 16 vCPUs (AMD EPYC)."]}}